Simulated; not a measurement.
{"what": "Modifying a surface, as before an etch: added Cl, on bare In₀.₅Ga₀.₅As(110)", "coverage": "8 Cl atoms in the cell, which is 5.5 per nm², or 4/3 for each (1×1) cell of the unreconstructed face", "series": "The coverage changes, through 2, 4, 6, 8, 12, 16, 18 and 24 in the cell.", "method": "Plane-wave PAW DFT in our DFT code, with a smooth cutoff centred on 570 eV, a Γ-centred 3×3 mesh, a dipole correction, and Gaussian smearing of 0.02 eV, extrapolated to zero. Slabs and gases were relaxed in r²SCAN+rVV10. RPBE, rev-vdW-DF2 and HSE06 are single points on the r²SCAN+rVV10 structures and lattice, and of those only rev-vdW-DF2 has dispersion. The cell keeps the untreated lattice, so a modified layer can be strained. Energies have no zero-point, thermal or spin–orbit terms, and none is a barrier. Each slab's energy had a search for lower electronic states, spin-polarised ones included (a lighter one in HSE06). Each gas is the lowest of a few shapes, in each functional's own lowest spin, which needn't be the measured ground state.", "starting_surface": "Ga₁₅In₁₅As₃₀, over 145.8 Å². The slab was cut from the bulk crystal, with 5 atomic layers and a bare, relaxed back. The lowest 2 are held. The alloy is modelled as ordered, with alternate cube planes of In and Ga, so that the two alternate along the face's chains.", "search": "Basin hopping with short anneals, on the learned potentials PET-MAD-XS and PET-MAD-S (1.6), which have no spin, tried 6,201 structures, with the added atoms on the surface, in its bonds and beneath it. From the lowest, 200 more were tried on another learned potential. The surface's own atoms could move, but none was added or lost. A structure didn't count if a molecule had come off, if two like added atoms had bonded, if one lay among the held atoms, or if it stood over 6 Å above the starting top. DFT calculated 20 of them and relaxed 7, with PET-MAD-S choosing the optimiser's steps. The lowest in this cell needn't be the real surface's form, nor one that it can reach.", "known_errors": "This kind's check against measurements passed for structures, and missed for energies and levels. In r²SCAN+rVV10, 25 bond lengths of adatoms on metals, Si and Ge were off by a mean 1.3% (0.03 Å), and the commonest site was right in all 30 layers, though for I on Ni(100) the lowest structure was a rebuilt one, and not the measured overlayer. It overbound H, O, Cl and I on metals by a mean 12% of the bond to the free atom (0.41 eV in 14 cases, against a mark of 8%), and by 28% in the four with a halogen. On those 14, rev-vdW-DF2 erred by 12% and RPBE by 5%. They take the lowest calculated coverage, which can be below the measured one. In r²SCAN+rVV10, eight changes of a work function, ionisation energy or electron affinity were off by a mean 38% (0.51 eV, against a mark of 25%), and 11 of 12 measured signs were right. The largest error was 87% (2.6 eV), for O on diamond, where the search found a rebuilt layer that the real surface needn't have. No binding energy was checked on a semiconductor. Against nine measured enthalpies of reactions among main-group gases, the bare electronic energies were off by a mean 2% (0.16 eV) in r²SCAN+rVV10, 8% in RPBE, 5% in rev-vdW-DF2 and 2% in HSE06. Against four of tungsten's fluorides, which also lack spin–orbit coupling, r²SCAN+rVV10 overbound by a mean 7% (0.9 eV). Removal energies haven't been checked against measurements, and aren't etch rates. They can jump by several eV between coverages, with how well the hole heals. Of about 1,600 whose remaining atoms another calculation also reached, a fifth were over 10% lower with the rest in its lowest known form. RPBE's removal energies can be far below the others'. In one test each on Si, TiN and HfO₂, relaxing the slabs in RPBE at its own volume raised them by 1, 5 and 19% (up to 0.65 eV), which closed under a fifth of that difference. A second search, twice as hard and from another seed, ended over 0.05 eV a cell above or below the first in 3 of 78 plain overlayers, and in 33 of 76 rebuilt layers. Those 33 differed by a median 3% of the mean reaction energy (0.04 eV), and four by over 10%. On the same structures and one k-point, VASP differed from our DFT code by a mean 0.7% in both 173 reaction energies (0.01 eV) and 100 removal energies (0.03 eV). Lower structures can still have been missed. A rebuilt layer's shift of levels depends on the structure that its search ended in, which all the methods share. In 76 such layers a second search moved it by a mean 22% (0.24 eV) in r²SCAN+rVV10, and by up to 2 eV, with a change of sign. It moved 78 plain overlayers' shifts by a mean 4%, and seven of those by 0.05 to 0.5 eV.", "lowest_structure_in_r²SCAN+rVV10": "Back bonds broken in the cell: 8. Added atoms that lie beneath a neighbour: 0. Atoms other than H, N, O, S and halogens that lie over 1.2 Å from the starting places that they best match: 2 As (up to 3.1 Å) and 2 In (up to 3.5 Å; 2 lifted by over 1.5 Å, and at most 1.8). New bonds among the surface's own atoms: 4 As–As and 2 As–In.", "reaction_energies_eV (negative is downhill)": [{"reaction": "1/2 Cl₂(g) → Cl(surface)", "mean_from_the_starting_surface": {"r²SCAN+rVV10": -1.96, "RPBE": -1.52, "rev-vdW-DF2": -1.77, "HSE06": -1.72}, "methods_on_its_sign": "they agree", "mean_from_6_to_8_in_the_cell": {"r²SCAN+rVV10": -2.06, "RPBE": -1.61, "rev-vdW-DF2": -1.83, "HSE06": -1.9}}, {"reaction": "Cl(g) → Cl(surface)", "mean_from_the_starting_surface": {"r²SCAN+rVV10": -3.27, "RPBE": -2.81, "rev-vdW-DF2": -3.18, "HSE06": -3.03}, "methods_on_its_sign": "they agree"}, {"reaction": "HCl(g) → Cl(surface) + 1/2 H₂(g)", "mean_from_the_starting_surface": {"r²SCAN+rVV10": -1.0, "RPBE": -0.61, "rev-vdW-DF2": -0.91, "HSE06": -0.74}, "methods_on_its_sign": "they agree"}], "taking_off_an_atom": {"about": "The energy to take one atom of the surface into the gas, alone or with ligands from within 5 Å. PET-MAD-S ranked up to 12 unlike atoms that have enough within that reach, mostly with only their own and the nearest others, and DFT relaxed what the easiest of those left behind. That had no further search, so each value is an upper bound on its reaction's energy in this cell. A lone atom was taken from a modified site. Bonds and moves are net changes, since a like atom can drop into the hole. Only these products were tried.", "from_this_surface": [{"leaves_as": "InCl(g)", "its_unpaired_electrons_in_r²SCAN+rVV10": 0, "energy_eV": {"r²SCAN+rVV10": 2.28, "RPBE": 1.08, "rev-vdW-DF2": 1.64, "HSE06": 1.93}, "methods_on_the_sign": "they agree", "bonds_cut": {"As–In": 2, "In–Cl": 1}, "its_ligands": "It had 1 of its 1 ligand already.", "atoms_tried": 6, "largest_move_of_the_rest_Å": 0.67}, {"leaves_as": "InCl₃(g)", "its_unpaired_electrons_in_r²SCAN+rVV10": 0, "energy_eV": {"r²SCAN+rVV10": 3.36, "RPBE": 1.63, "rev-vdW-DF2": 2.79, "HSE06": 2.63}, "methods_on_the_sign": "they agree", "bonds_cut": {"As–In": 2, "In–Cl": 1, "Ga–Cl": 2}, "net_bonds_gained_by_the_rest": {"As–In": 1}, "its_ligands": "It had 2 of its 3 ligands, and took 1 from other atoms.", "atoms_tried": 5, "largest_move_of_the_rest_Å": 1.01}, {"leaves_as": "GaCl₃(g)", "its_unpaired_electrons_in_r²SCAN+rVV10": 0, "energy_eV": {"r²SCAN+rVV10": 2.58, "RPBE": 1.0, "rev-vdW-DF2": 2.2, "HSE06": 1.78}, "methods_on_the_sign": "they agree", "bonds_cut": {"As–Ga": 2, "In–Cl": 2}, "its_ligands": "It had 2 of its 3 ligands, and took 1 from other atoms.", "atoms_tried": 2, "largest_move_of_the_rest_Å": 0.83}, {"leaves_as": "AsCl₃(g)", "its_unpaired_electrons_in_r²SCAN+rVV10": 0, "energy_eV": {"r²SCAN+rVV10": 3.83, "RPBE": 2.2, "rev-vdW-DF2": 3.19, "HSE06": 3.1}, "methods_on_the_sign": "they agree", "bonds_cut": {"As–As": 2, "As–In": 1, "In–Cl": 3, "Ga–Cl": 2}, "net_bonds_gained_by_the_rest": {"As–In": 1, "In–In": 1}, "its_ligands": "It had none of its 3 ligands, and took 3 from other atoms.", "atoms_tried": 6, "largest_move_of_the_rest_Å": 4.11}], "from_the_starting_surface": [{"leaves_as": "In(g)", "its_unpaired_electrons_in_r²SCAN+rVV10": 1, "energy_eV": {"r²SCAN+rVV10": 4.52, "RPBE": 3.35, "rev-vdW-DF2": 3.91, "HSE06": 4.22}, "methods_on_the_sign": "they agree", "bonds_cut": {"As–In": 3}, "net_bonds_gained_by_the_rest": {"As–As": 1}, "atoms_tried": 2, "largest_move_of_the_rest_Å": 1.39}]}, "the_modified_layer": {"about": "All in r²SCAN+rVV10, as means over each group. For the surface's own atoms, two numbers are the values before and after the modification. Bonds are judged by distance. A back bond joins two of the starting surface's atoms, other than H and terminal groups, and counts as broken once it's 25% longer or another atom has gone into it. ICOHP (more negative for a stronger covalent bond, and not a bond energy) and the bond order ICOBI come from our DFT code's own, still provisional projection, and compare only between bonds of the same elements. Bader's charges are left out where their basins are in doubt. Löwdin's depend on the projection, and show only trends.", "added_atoms": [{"atoms": "4 Cl, bonded to 1 Ga and 1 In", "height_over_those_Å": 1.06, "Bader_charge_e": -0.6, "Löwdin_charge_e": -0.16, "Cl–In": {"length_Å": 2.588, "range_Å": [2.53, 2.64], "ICOHP_eV": -3.26, "ICOBI": 0.48}, "Cl–Ga": {"length_Å": 2.332, "range_Å": [2.26, 2.41], "ICOHP_eV": -4.6, "ICOBI": 0.62}}, {"atoms": "3 Cl, bonded to 1 In", "height_over_those_Å": 1.97, "Bader_charge_e": -0.59, "Löwdin_charge_e": -0.31, "Cl–In": {"length_Å": 2.341, "range_Å": [2.32, 2.37], "ICOHP_eV": -5.76, "ICOBI": 0.88}}, {"atoms": "1 Cl, bonded to 1 Ga", "height_over_those_Å": 1.87, "Bader_charge_e": -0.57, "Löwdin_charge_e": -0.23, "Cl–Ga": {"length_Å": 2.142, "ICOHP_eV": -6.96, "ICOBI": 0.95}}], "lowest_and_highest_added_atom_over_the_starting_top_Å": [-0.49, 3.26], "mean_distance_to_the_nearest_like_added_atom_Å": {"Cl": 3.73}, "the_surface's_atoms": [{"atoms": "1 Ga, bonded to 1 Cl of the added atoms", "rise_Å": 0.35, "Bader_charge_e": [0.67, 0.83], "change_of_Löwdin_charge_e": -0.04, "back_bonds_an_atom": {"before": 3.0, "kept": 3.0}, "kept_back_bonds": {"to": "As", "length_Å": [2.428, 2.459], "ICOHP_eV": [-5.43, -5.03], "ICOBI": [0.952, 0.844]}}, {"atoms": "2 Ga, bonded to 2 Cl of the added atoms", "rise_Å": 0.32, "Bader_charge_e": [0.67, 1.15], "change_of_Löwdin_charge_e": 0.16, "back_bonds_an_atom": {"before": 3.0, "kept": 2.0, "broken": 1.0}, "kept_back_bonds": {"to": "As", "length_Å": [2.429, 2.426], "ICOHP_eV": [-5.36, -5.2], "ICOBI": [0.921, 0.827]}}, {"atoms": "3 In, bonded to 1 Cl of the added atoms", "rise_Å": -0.01, "Bader_charge_e": [0.77, 0.98], "change_of_Löwdin_charge_e": 0.11, "back_bonds_an_atom": {"before": 3.7, "kept": 3.0, "broken": 0.7}, "kept_back_bonds": {"to": "As", "length_Å": [2.624, 2.612], "ICOHP_eV": [-4.36, -4.39], "ICOBI": [0.791, 0.783]}}, {"atoms": "2 lifted In, bonded to 2 Cl of the added atoms", "rise_Å": 1.75, "Bader_charge_e": [0.74, 1.17], "change_of_Löwdin_charge_e": 0.19, "back_bonds_an_atom": {"before": 3.0, "kept": 1.0, "broken": 2.0, "new": {"As": 1.0}}, "kept_back_bonds": {"to": "As", "length_Å": [2.603, 2.679], "ICOHP_eV": [-4.79, -4.13], "ICOBI": [0.948, 0.799]}}], "broken_back_bonds_in_the_cell": 8}, "levels_eV": {"about": "The edges are the highest filled and lowest empty levels on the mesh, from the vacuum over the top face. The whole slab's are often states of its untreated back, so the upper half's take only levels with a third or more of their weight above about the starting slab's middle, and can jump by 1 eV or more as a level crosses that share. They are a thin slab's, which may be surface states, and aren't the bulk's ionisation energy or electron affinity.", "edges": {"r²SCAN+rVV10": {"before": {"whole_slab": [-5.14, -4.0], "upper_half": [-5.14, -4.0]}, "after": {"whole_slab": [-6.74, -5.52], "upper_half": [-6.74, -5.41]}}, "HSE06": {"before": {"whole_slab": [-5.28, -3.83]}, "after": {"whole_slab": [-6.98, -5.41]}}}, "rise_of_the_vacuum_level_over_the_held_atoms'_potential": {"r²SCAN+rVV10": 1.62, "RPBE": 1.63, "rev-vdW-DF2": 1.59, "HSE06": 1.71}}, "other_structures": {"others_that_r²SCAN+rVV10_relaxed_to_within_0.01_to_0.2_eV_a_cell": 1}, "structure": {"about": "Relaxed in r²SCAN+rVV10, in Cartesian Å, and without its 36 deepest atoms.", "cell": [[10.16, 0.0, 0.0], [-0.061, 14.347, 0.0], [0.0, 0.0, 28.0]], "added": ["Cl 1.14 3.39 14.23", "Cl 4.38 7.61 14.07", "Cl 6.21 1.66 12.42", "Cl 9.14 12.95 12.35", "Cl 2.76 10.69 12.29", "Cl 9.65 6.21 12.29", "Cl 9.71 9.26 10.49", "Cl 6.45 4.52 10.48"], "others": ["In 0.82 3.96 12.00", "In 4.22 8.65 11.99", "As 2.78 14.24 11.09", "As 5.97 11.86 10.75", "In 0.23 14.15 10.74", "As 6.40 9.46 10.71", "As 3.09 4.66 10.70", "Ga 7.11 2.21 10.55", "As 9.53 2.33 10.54", "Ga 3.55 12.02 10.49", "As 2.65 7.07 10.42", "Ga 0.26 7.10 10.35", "In 3.42 1.03 8.83", "As 6.08 0.96 8.70", "Ga 6.80 12.91 8.68", "As 2.68 10.56 8.64", "As 9.47 5.77 8.57", "As 2.53 3.57 8.55", "As 9.27 13.15 8.55", "As 5.85 8.41 8.53", "Ga 0.08 3.37 8.47", "In 6.88 5.99 8.46", "In 0.13 10.78 8.40", "Ga 3.41 8.21 8.38"]}, "run_times": ["r²SCAN+rVV10 relaxation of the starting surface in our DFT code, with other functionals' single points (60 atoms): 1,333 s on 16 vCPUs (Intel Xeon).", "r²SCAN+rVV10 relaxations of a gas in our DFT code, with other functionals' single points, 9 runs (1 to 4 atoms): 29 to 690 s each on 8 vCPUs (AMD EPYC, Intel Xeon).", "relaxations with the treatment undone, on the learned potential PET-MAD-S (1.6): 36 s on 16 vCPUs (Intel Xeon Platinum 8259CL).", "r²SCAN+rVV10 relaxations of the surfaces that products leave behind, in our DFT code, with other functionals' single points (59 atoms): 1,832 s on 16 vCPUs (AMD EPYC).", "HSE06 single points in our DFT code, from r²SCAN+rVV10's states (60 atoms): 88 s on one H200.", "basin hopping on the learned potentials PET-MAD-XS and PET-MAD-S (1.6), 2 runs (68 atoms): 728 to 888 s each on 16 vCPUs (Intel Xeon).", "random changes to structures, with no calculation: 3 s on 4 vCPUs (Intel Xeon).", "relaxations with a learned potential, and not DFT (68 atoms): 10 s on one shared H100.", "r²SCAN+rVV10 relaxations of a coverage's candidates in our DFT code, with other functionals' single points (68 atoms): 2,065 s on 16 vCPUs (AMD EPYC).", "r²SCAN+rVV10 relaxations of the surfaces that products leave behind, in our DFT code, with other functionals' single points (66 atoms): 6,253 s on 32 vCPUs (Intel Xeon).", "HSE06 single points in our DFT code, from r²SCAN+rVV10's states, in which at least one calculation stopped for want of memory (64 atoms): 12,243 s on 32 vCPUs (AMD EPYC 9755).", "a look for atoms to remove, on the learned potential PET-MAD-S (1.6): 36 s on 32 vCPUs (AMD EPYC 9755)."]}